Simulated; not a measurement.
{"molecule": "Cu(CNMe)", "what": "The cross section and rate for the ionisation of (methyl isocyanide)copper by electrons, with its polarisability, in the gas", "formula": "C2H3CuN", "ligands": {"CNMe": "methyl isocyanide"}, "about": "Each species is calculated as one molecule in vacuum, in its lowest form found. Molecules are chosen to fill series, and some have never been made.", "series": ["The ions of M(CNMe), in the gas", "The ions of CuL (L neutral), in the gas"], "method": {"structure": "The lowest form found of the neutral, a doublet, from starts that the learned potential OrbMol-v2 proposed. It was relaxed in ωB97X-D3(BJ), in PySCF.", "cross_section": "The binary-encounter-Bethe (BEB) model of Kim and Rudd (Phys. Rev. A 50, 3954), a formula with no fitted constant, on the binding and kinetic energies of Hartree–Fock orbitals from PySCF 2.15.1. Those are in def2-TZVP. The level with the largest share (98%) of the orbital that ωB97X-D3(BJ)'s ion lacks is moved to ωB97M-V's vertical ionisation energy, as is any that lies above that, and the others keep Hartree–Fock's energies, which are often too deep. The rates depend strongly on those levels, so they're rougher than the peak. It's the total over all the ions that a collision gives, but leaves out excitation followed by autoionisation. Orbitals of like energies are listed together. Atoms beyond Ne have that basis uncontracted, and SBKJC core potentials, after Huo and Kim (Chem. Phys. Lett. 319, 576). Ionisation from those cores is left out.", "on_G₀W₀'s_levels": "The same sum, on ωB97X-D3(BJ)'s orbitals in that basis, with their binding energies from PySCF's G₀W₀ (density-fitted, by analytic continuation), and with no level moved. Each estimates a band of the photoelectron spectrum, without spin–orbit coupling, though beyond about 20 eV a real band often breaks up into satellites. Levels that DFT puts deeper than 40 eV only keep DFT's energies, and are marked so. A level's make-up is Löwdin's, in the free atoms' orbitals. Each spin has levels of its own, which only roughly stand for the ion's multiplets.", "dipole_and_polarisability": "ωB97M-V without its VV10 term, in PySCF, with all electrons in x2c-TZVPPall and diffuse functions. The polarisability is the electronic part alone, from the dipole in small static fields."}, "checks_against_measurements": ["On 1 measured peak cross section of a transition metal's compound, BEB on Hartree–Fock's levels is off by 0.30 Å² (2.0%), but that is too few to judge. BEB on G₀W₀'s levels is off by 9.7%.", "The rates, and the cross sections away from the peak, aren't checked.", "On 23 measured first photoelectron bands of transition metals' compounds (mostly closed shells), G₀W₀ is off by a mean of 0.25 eV (2.6%) and at most 0.7 eV, which passes the limit of 5% that was set beforehand. Their deeper levels aren't checked.", "On 16 measured polarisabilities (of hydrides, halides, three metallocenes and OsO4), ωB97M-V is off by a mean of 0.31 Å³ (3.6%), which passes the limit of 6% that was set beforehand, as do its trends. It had no case like this one, so this counts as unchecked."], "vertical_ionisation_energy_eV": {"ωB97M-V": 5.35, "PBE0-D3(BJ)": 5.53, "r²SCAN-D4": 5.86, "B2GP-PLYP-D3(BJ)": 5.45, "CCSD(T)": 5.41}, "Hartree–Fock_orbitals_[binding_eV,kinetic_eV,electrons]": [[4.8, 11.1, 1, "moved to the ionisation energy"], [11.5, 217.5, 1], [11.7, 219.5, 1], [12.4, 236.9, 4], [12.7, 255.8, 4], [14.4, 51.5, 4], [16.5, 69.9, 1], [16.9, 69.0, 1], [18.5, 29.2, 4], [21.1, 43.8, 2], [29.0, 43.9, 2], [36.0, 58.9, 2], [91.2, 137.2, 6], [139.8, 72.1, 2], [308.3, 436.0, 4], [425.8, 601.7, 2]], "BEB_cross_section_Å²": {"8 eV": 1.39, "10 eV": 2.16, "12 eV": 2.69, "15 eV": 3.47, "20 eV": 4.88, "30 eV": 7.13, "50 eV": 9.03, "70 eV": 9.5, "100 eV": 9.38, "200 eV": 7.96, "500 eV": 5.16, "1000 eV": 3.31}, "its_peak": {"eV": 78, "Å²": 9.52}, "BEB_rate_coefficient_for_Maxwellian_electrons_m³_per_s": {"kT = 2 eV": {"value": 2.8e-15, "with_the_methods'_highest_and_lowest_ionisation_energies": [1.9e-15, 2.8e-15]}, "kT = 3 eV": {"value": 9.3e-15, "with_the_methods'_highest_and_lowest_ionisation_energies": [6.9e-15, 9.3e-15]}, "kT = 5 eV": {"value": 2.9e-14, "with_the_methods'_highest_and_lowest_ionisation_energies": [2.3e-14, 2.9e-14]}, "kT = 10 eV": {"value": 8.9e-14, "with_the_methods'_highest_and_lowest_ionisation_energies": [7.9e-14, 8.9e-14]}}, "on_G₀W₀'s_levels": {"G₀W₀_levels_[binding_eV,kinetic_eV,electrons,make-up]": [[5.3, 18.9, 1, "76% Cu 4s"], [8.3, 225.5, 1, "84% Cu 3d"], [8.7, 242.2, 3, "92% Cu 3d"], [9.0, 254.8, 6, "98% Cu 3d"], [13.7, 42.0, 4, "42% C 2p, 40% N 2p"], [14.6, 55.3, 2, "46% C 2p, 34% C 2s"], [17.4, 30.1, 4, "50% C 2p, 22% N 2p"], [19.5, 44.1, 2, "32% C 2p, 23% N 2p"], [25.9, 45.8, 2, "40% C 2s, 37% N 2p"], [31.0, 59.4, 2, "50% N 2s, 25% C 2s"], [77.9, 137.1, 6, "100% Cu 3p", "DFT's"], [121.7, 72.0, 2, "99% Cu 3s", "DFT's"], [282.1, 435.5, 4, "99% C 1s", "DFT's"], [394.3, 601.1, 2, "99% N 1s", "DFT's"]], "BEB_cross_section_Å²": {"8 eV": 1.1, "10 eV": 1.93, "12 eV": 2.73, "15 eV": 3.82, "20 eV": 5.77, "30 eV": 8.63, "50 eV": 11.0, "70 eV": 11.6, "100 eV": 11.5, "200 eV": 9.84, "500 eV": 6.42, "1000 eV": 4.12}, "its_peak": {"eV": 80, "Å²": 11.7}, "BEB_rate_coefficient_for_Maxwellian_electrons_m³_per_s": {"kT = 2 eV": 2.5e-15, "kT = 3 eV": 9e-15, "kT = 5 eV": 3.1e-14, "kT = 10 eV": 1e-13}, "agreement": "Its first level, at 5.30 eV, is 1% below ωB97M-V's vertical ionisation energy. Its peak is 23% above that on Hartree–Fock's levels, and its rate at kT = 3 eV is 4% below theirs."}, "in_ωB97M-V": {"dipole_moment_D": 7.81, "mean_polarisability_Å³": 14.0}, "atoms_in_ωB97X-D3(BJ)_Å": "Cu 0.000 0.000 0.000; C 0.573 1.310 -1.324; N 0.916 2.088 -2.109; C 1.339 3.046 -3.076; H 2.428 3.108 -3.067; H 0.914 4.018 -2.827; H 0.996 2.735 -4.062", "run_times": ["ωB97X-D3(BJ) relaxations of a neutral species, with its vibrations, and its single points in four functionals and with spin–orbit coupling, and its ions at that structure, its Hartree–Fock orbitals and its dipole in small fields, in PySCF (7 atoms): 484 s on 4 vCPUs (AMD EPYC).", "ωB97X-D3(BJ) single points of a neutral and its cation, with the neutral's Hartree–Fock orbitals and G0W0 levels, in PySCF (7 atoms): 85 s on 4 vCPUs (Intel Xeon)."]}